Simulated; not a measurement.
{"formula": "BaCa6V4O17", "space_group": "R-3m", "property": "relaxed structure and formation energy", "method": {"name": "r²SCAN", "program": "dft", "known_error": "On oxides and halides in our tests, it missed measured formation enthalpies by 0.07 eV per atom and volumes by 1% on average. Its competing phases and elements may have used one too. Put on one zero, their energies agreed within 0.13 meV per atom in nine of ten, but about one magnetic run in fifty ended in another state."}, "notes": ["The hull is built from a list of measured and predicted phases of these elements, in the same method. Most of those were relaxed by a learned potential and then loosely by DFT, which in a few left the potential's cell as it was.", "In our tests the cohesive energies of 22 transition metals missed by 0.4 eV per atom on average, and a compound carries its elements' errors in proportion.", "A label such as V1 counts that element's sites, in the structure's order.", "The formation energy is relative to bcc Ba, fcc Ca, bcc V and O₂ molecules.", "Our list of phases has no other structure of this formula, so none was compared.", "In our tests on thirteen oxides of pentavalent V, the gap in r²SCAN was from 13% narrower than the measured one to 30% wider, and more often wider."], "caution": "Some of these results are doubtful; see the notes after them.", "values": {"formation_energy_eV_per_atom": -3.126, "energy_above_hull_meV_per_atom": 0, "cohesive_energy_eV_per_atom": 6.04, "band_gap_eV": 2.89, "gap_is_direct": true, "least_direct_gap_eV": 2.89, "density_g_per_cm3": 3.58, "volume_Å3_per_atom": 14.16, "magnetic_order": "none", "dimensions_of_bonding": 3, "is_polar": false, "nearest_neighbours_Å": {"V–O": 1.69, "Ca–O": 2.33, "Ba–O": 2.82}, "neighbours": {"Ba": "12 O (6 at 2.82 and 6 at 3.44 Å)", "Ca": "8 O (7 at 2.33 to 2.60 and 1 at 3.04 Å)", "V1 and V2": "4 O at 1.69 to 1.75 Å [VO₄ tetrahedron]", "O1": "6 Ca at 2.52 Å", "O2 and O3": "1 V at 1.72 to 1.75 Å and 3 Ca at 2.37 to 2.39 Å", "O4": "1 V at 1.70 Å, 2 Ca at 2.60 Å and 1 Ba at 2.82 Å", "O5": "1 V at 1.69 Å, 3 Ca (2 at 2.33 and 1 at 3.04 Å) and 1 Ba at 3.44 Å"}, "shortest_distances_of_other_pairs_Å": {"Ca–V": 3.23, "Ca–Ca": 3.32, "Ba–V": 3.54}, "lowest_mixture_of_other_formulas": [{"formula": "Ca10V6O25", "space_group": "P-6", "share_of_atoms": 0.488, "formation_energy_eV_per_atom": -3.093, "structure_is_from": "the Materials Project"}, {"formula": "BaCa2V2O8", "space_group": "R-3", "share_of_atoms": 0.464, "formation_energy_eV_per_atom": -3.118, "structure_is_from": "OQMD"}, {"formula": "CaO", "space_group": "Fm-3m", "share_of_atoms": 0.048, "formation_energy_eV_per_atom": -3.219, "structure_is_from": "the Materials Project"}], "energy_above_that_mixture_meV_per_atom": -15}, "structure": {"cell": {"a": 7.245, "c": 26.159}, "sites": [["Ba", "3a", 0, 0, 0], ["Ca", "18h", 0.1528, 0.8472, 0.4373], ["V", "6c", 0, 0, 0.1353], ["V", "6c", 0, 0, 0.3173], ["O", "3b", 0, 0, 0.5], ["O", "6c", 0, 0, 0.2009], ["O", "6c", 0, 0, 0.3842], ["O", "18h", 0.1256, 0.8744, 0.7074], ["O", "18h", 0.1287, 0.8713, 0.1159]], "relaxed_in": "r²SCAN", "before_relaxation": {"source": "a guess, made by putting other elements into another crystal's structure, and relaxing or resizing it with learned potentials", "space_group": "R-3m", "cell": {"a": 7.251, "c": 26.402}, "sites": [["Ba", "3a", 0, 0, 0], ["Ca", "18h", 0.1534, 0.8466, 0.4369], ["V", "6c", 0, 0, 0.1346], ["V", "6c", 0, 0, 0.3176], ["O", "3b", 0, 0, 0.5], ["O", "6c", 0, 0, 0.2003], ["O", "6c", 0, 0, 0.3842], ["O", "18h", 0.126, 0.874, 0.7072], ["O", "18h", 0.1288, 0.8712, 0.1148]]}}, "notes_on_the_results": {"notes": ["A learned potential took the relaxation's first steps, and DFT finished it. Its relaxation looked for no distortion of lower symmetry, except any that an order of spins or orbitals brings. A separate calculation of its harmonic phonons, in the same method, gave an imaginary mode. That may mean that the crystal would distort at 0 K. These values are for the structure as given.", "Through its 12 O, Ba shares faces with 2 V, edges with 12 Ca, and corners with 6 Ca and 6 V. Through its 8 O, Ca shares faces with 4 Ca, edges with 2 Ba, 2 Ca and 2 V, and corners with 1 Ba, 1 Ca and 3 V. Through its 4 O, V1 shares a face with 1 Ba, edges with 3 Ca, and corners with 6 Ca. Through its 4 O, V2 shares edges with 3 Ca, and corners with 3 Ba and 3 Ca.", "The relaxed crystal is itself among the listed phases, one built by analogy with a form of BaCa₆P₄O₁₇.", "No moments survive from a start with parallel spins.", "The band gap is direct, at the zone-boundary point k = (0, 0.5, 1). Here k is in the reciprocal axes of the conventional cell."]}, "run_times": {"relaxation_and_ground_state": ["The learned potential PET-OMat, first guess at the structure, which DFT may not use (28 atoms): 7 s on 4 vCPUs (Intel Xeon).", "r²SCAN single point, 2 runs (28 atoms): 19 s (25 k-points, spin-polarised) and 20 s (108 k-points) on 4 vCPUs (AMD EPYC).", "r²SCAN relaxation (28 atoms, 25 k-points, 6 steps): 13 s on 16 vCPUs (AMD EPYC).", "r²SCAN single point with band energies, 2 runs (28 atoms, 25 k-points): 10 s (bands at 28 k-points) and 12 s (bands at 40 k-points) on 16 vCPUs (AMD EPYC).", "Together these used 12 vCPU-minutes."]}}